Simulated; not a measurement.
{"formula": "LiCaBrCl2", "space_group": "P2_1/m", "property": "spin–orbit splittings at the band edges", "method": {"name": "r²SCAN with spin–orbit coupling", "program": "dft", "known_error": "In our tests on 11 semiconductors with no atom heavier than tellurium, r²SCAN's split-off energies were typically 5% under the measured ones (in Carrier and Wei, arXiv:cond-mat/0403409), while its gaps are usually too narrow, and its spin splittings have had only one test against measurement (Sakano et al., arXiv:1205.3005)."}, "notes": ["The bands, and so the gap, were made self-consistent with spin–orbit coupling, with no atom moved.", "The crystal has an inversion, which with time reversal keeps every level twofold, so no band's spins are split.", "Coordinates of k are in the reciprocal axes of the conventional cell.", "The remaining notes are on the crystal's structure and ground state.", "The gap of a halide in r²SCAN+rVV10 is typically 25 to 35% too narrow, by our tests."], "values": {"r²SCAN_gap_without_the_coupling_eV": 5.77, "r²SCAN_gap_with_the_coupling_eV": 5.71, "valence_top_at": "near k = (0.33, 0, −0.42)", "conduction_bottom_at": "near k = (0.5, 0.44, −0.5)", "valence_spin_splitting_meV": 0, "valence_spin_splitting_coefficient_α_eV_Å": 0, "conduction_spin_splitting_meV": 0, "conduction_spin_splitting_coefficient_α_eV_Å": 0}, "structure": {"cell": {"a": 7.512, "b": 4.319, "c": 8.057, "beta": 95.41}, "sites": [["Li", "2e", 0.1433, 0.25, 0.4518], ["Ca", "2e", 0.7349, 0.25, 0.08], ["Br", "2e", 0.1402, 0.25, 0.1396], ["Cl", "2e", 0.4562, 0.25, 0.8248], ["Cl", "2e", 0.8154, 0.25, 0.4334]], "relaxed_in": "r²SCAN+rVV10", "starting_structure": "a calculated one from the Alexandria database"}, "ground_state": {"method": "r²SCAN+rVV10", "program": "dft", "energy_above_hull_meV_per_atom": 47, "magnetic_order": "none"}, "notes_on_the_results": {"notes": ["Without the coupling, neither edge is a threefold level that lies clear of the other bands, so no split-off energy is given."]}, "run_times": {"this_property": ["r²SCAN single point, 2 runs (10 atoms): 7 s (36 k-points) and 15 s (150 k-points) on 4 vCPUs (Intel Xeon).", "r²SCAN single point with band energies (10 atoms, 36 k-points, bands at 100 k-points): 7 s on 16 vCPUs (Intel Xeon).", "r²SCAN single point with band energies, 2 runs (10 atoms, 36 k-points): 12 s (bands at 34 k-points) and 22 s (bands at 37 k-points) on 4 vCPUs (Intel Xeon).", "r²SCAN+SOC single point with band energies (10 atoms, 36 k-points, with a search for the band edges over many further k-points): 11 s on 16 vCPUs (Intel Xeon).", "Together these used 8.5 vCPU-minutes."]}}